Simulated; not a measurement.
{"title": "Next cycle's ligand exchange, on β-Si₃N₄(0001) with 6.0 NH₂ and 6.0 NH per nm²: first SiCl₄ binds at N–H and loses Cl as HCl; then NH₃ replaces the grafted group's Cl with NH₂, releasing HCl (three times); and in this step SiH₂I₂ binds at the grafted group's N–H and loses I as HI", "sort": "next cycle's ligand exchange", "process": "Steps of this sort occur in a precursor's half-cycle of atomic layer deposition. These molecules and this surface are one of many combinations that were calculated for comparison, and need not be a working process.", "equation": "Si–N–H* + SiH₂I₂ → Si–N–SiH₂I* + HI", "notation": "A star marks what is bound to the surface. The atoms before a grafted atom count the surface's hydrogens that its ligands have taken, and it may be bonded to more.", "surface": "β-Si₃N₄(0001) with 6.0 NH₂ and 6.0 NH per nm², carrying the product of N–H* + SiCl₄ → N–SiCl₃* + HCl, and then of N–SiCl₃* + NH₃ → N–SiCl₂(NH₂)* + HCl, and then of N–SiCl₂(NH₂)* + NH₃ → N–SiCl(NH₂)₂* + HCl, and then of N–SiCl(NH₂)₂* + NH₃ → N–Si(NH₂)₃* + HCl. Its Si atom is bonded to one NH of the face's own", "molecules": ["SiCl₄, silicon tetrachloride", "NH₃, ammonia", "SiH₂I₂, diiodosilane", "HI, hydrogen iodide"], "series": [{"series": "on β-Si₃N₄(0001) with 6.0 NH₂ and 6.0 NH per nm²: first SiCl₄ binds at N–H and loses Cl as HCl; then NH₃ replaces the grafted group's Cl with NH₂, releasing HCl (three times); and in this step SiH₂L₂ binds at the grafted group's N–H and loses L as HL", "what_changes": "the ligand L", "here": "I"}, {"series": "on β-Si₃N₄(0001) with 6.0 NH₂ and 6.0 NH per nm², at a grafted M–NH₂: SiH₂I₂ binds at N–H and loses I as HI", "what_changes": "the hydroxide or amide that is grafted beneath", "here": "Si(NH₂)₃"}], "method": {"slab": "The slab was cut from the bulk crystal, with five atomic planes. Its lowest layers are held at the bulk's places, and their cut bonds are capped with H. Its top was annealed with the learned potential PET-MAD-S 1.6, and r²SCAN+rVV10 then chose among several forms. The cell has r²SCAN+rVV10's own lattice constants. The crystal's own narrow channels run straight through the slab, to its held back. For this record DFT relaxed all but the 60 held atoms of the slab's 168 (Si₄₆N₇₂H₅₀), in a periodic cell of 13.16 by 13.16 Å at 120° (1.50 nm²) that is 27.5 Å high. Any DFT that went into making the slab beforehand, as for its lattice constants, was done in our DFT code, another plane-wave PAW code.", "dft": "Plane-wave PAW DFT in VASP 6.6.1, with a cutoff of 500 eV, the Γ point alone, Gaussian smearing of 0.01 eV and a dipole correction. Each gas is one molecule in a box, at the same cutoff. The PAW datasets are VASP's H_GW, I, N_GW_new and Si, whose projectors are applied in real space on slabs. Structures were converged on r²SCAN+rVV10's own forces, to 0.03 eV/Å unless a doubt says otherwise, by our optimiser, in which a learned potential only chooses the next point, or for some of this step's minima by a preconditioned L-BFGS on DFT's forces alone. Each energy is then a single point from a fresh start, with its total moment held at a whole number. Where a closed shell on a slab had orbitals that polarise easily, or a narrow gap, a start with opposed moments was tried too, and a triplet if that won, if the gap was narrow or, in r²SCAN+rVV10, if one atom had filled and empty levels close together. A molecule with a small gap was tried at other total moments. Other methods began from r²SCAN+rVV10's moments, and on a slab kept an open shell's total. The lowest state is given, and that search can miss a lower one. The values in HSE06-D3(BJ), rev-vdW-DF2 and RPBE are such single points on r²SCAN+rVV10's structures, and not those methods' own minima or saddles. RPBE has no dispersion term, so can put a state that dispersion binds, as it does a large adsorbed molecule, far too high. Short launches in RPBE start each run, seed its spins, and print the charges of r²SCAN+rVV10's orbitals, which they then hold still. Their energies and forces, of which VASP can warn, aren't used.", "search": "Paths were searched with the potential PET-MAD (PET-MAD-S 1.6, learned from r²SCAN without spin), with D3(BJ) added. From 24 choices of reacting atoms it relaxed 288 poses with the bonds half made, tried to climb from 33 of them to saddles, and drove the bonds from 20 other starts, and found 29 paths, repeats included. The choices were of these sorts: at an NH₂ bonded to one Si, with that group's own hydrogen; at an NH₂ bonded to one Si, with the proton brought to an NH₂ bonded to one Si; at an NH₂ bonded to one Si, with the proton brought to an NH bonded to two Si. A second learned potential made 185 further searches for saddles and relaxed 200 poses of the adsorbed gas. 9 of the lowest paths were then tried in DFT. The record gives one that runs downhill from the gas if there is one, and otherwise the lowest, preferring those without side reactions. Each saddle has a negative curvature in DFT, and was followed down on both sides. A lower path, or another reaction altogether, may exist. Any barrier between the gas and the path's start wasn't searched for in DFT.", "zero_point_terms": "They are harmonic, from the vibrations of 12 atoms at and around the reacting bonds, with all the others held. Each is for r²SCAN+rVV10's own states, and needn't suit a method whose value is between others. DFT's are from central differences of 0.03 Å, which soften the turning of an X–H, so that a free H₂'s or HF's reads up to about 200i cm⁻¹. "}, "known_errors": ["This sort of step missed our check against measurements. Against 4 measured apparent activation energies, of silanes with silica's OH and of water with Al–CH₃, with zero-point terms added, r²SCAN+rVV10 was off by 0.27 eV on average (31% of their mean size), and too low in 2. On the same structures the error was 0.26 eV (30%) in HSE06-D3(BJ), 0.28 eV (33%) in rev-vdW-DF2, 0.48 eV (56%) in RPBE. Of 5 differences over 0.3 eV between those cases, r²SCAN+rVV10 had the right sign in 3, and was off by 0.45 eV (55%) on average. One reference was measured in supercritical CO₂, and one is our slope through two measured rates. No barrier of a metal precursor, or on a nitride, was checked. As a rough test of energies, one molecule's ligand exchanges in r²SCAN+rVV10 released this share of a whole cycle's measured heat, which includes the film's condensation: 72% for Al₂O₃. These checks, and any counts of repeated searches, are from calculations in our DFT code, another code. On our DFT code's structures for 81 cases, VASP's barriers and energies differed from that code's by a mean 0.016 eV in r²SCAN+rVV10 (1.4% of their mean size), by 0.009 eV or less in HSE06-D3(BJ) and RPBE (under 1%), and by 0.031 eV in rev-vdW-DF2 (3%). In the 38 quickest of 64 cases that were repeated whole, r²SCAN+rVV10's values differed by a median 0.013 eV (1%). But three of those searches ended with another path or site, and had values up to fourfold, or 1.5 eV, apart.", "In 97 random steps of this kind, searched with one potential, a second search with twice the tries found a path more than 0.1 eV lower, or one with no barrier, in 16, where barriers averaged 0.9 eV. Three slower ones hadn't ended, and neither search can find a mechanism that wasn't among its routes.", "In our DFT code, a finer k-mesh moved barriers and reaction energies by under 0.01 eV on average (under 1%), and by 0.17 eV at most.", "Energies are electronic ones, extrapolated to no smearing, with no zero-point, thermal or entropy terms and no spin–orbit coupling. They hold for this slab and coverage, and the slab's size wasn't varied for this case."], "doubts": ["Some of these results are doubtful; see the notes after them."], "reacting_bonds": {"site_and_mechanism": "at an NH₂ bonded to one Si, with the proton brought to an NH₂ bonded to one Si", "bonds_to_form": ["Si169–N160"], "bonds_to_break": ["N160–H162", "Si169–I173"], "pairs_that_the_search_drew_together": ["H162–I173", "H162–N166"]}, "outcome": "One saddle was found on the path. The path's largest rise is from the adsorbed complex to the products apart.", "values": [{"quantity": "barrier, for a part of the step", "definition": "The energy of the saddle less that of the adsorbed complex. The path itself starts 0.10 eV above the latter, and no barrier between those two was calculated.", "eV": {"r²SCAN+rVV10": 0.6, "HSE06-D3(BJ)": 0.66, "rev-vdW-DF2": 0.58, "RPBE": 0.44}, "agreement": "The slab's 3 methods with dispersion span 0.08 eV, or 13% of r²SCAN+rVV10's value.", "zero_point_term_to_add_eV": {"r²SCAN+rVV10": -0.13}}, {"quantity": "saddle's energy from the gas, for a part of the step", "definition": "The energy of the saddle less that of the reactants apart. It's negative where the saddle lies below the gas's level.", "eV": {"r²SCAN+rVV10": -0.51, "HSE06-D3(BJ)": -0.64, "rev-vdW-DF2": -0.49, "RPBE": 0.35}, "agreement": "The slab's 3 methods with dispersion agree on the sign, and span 0.15 eV, or 29% of r²SCAN+rVV10's value. RPBE, without dispersion, has the opposite sign to r²SCAN+rVV10.", "zero_point_term_to_add_eV": {"r²SCAN+rVV10": -0.1}}, {"quantity": "reverse barrier, for a part of the step", "definition": "The energy of the saddle less that of the path's end.", "eV": {"r²SCAN+rVV10": 0.58, "HSE06-D3(BJ)": 0.62, "rev-vdW-DF2": 0.51, "RPBE": 0.45}, "agreement": "The slab's 3 methods with dispersion span 0.11 eV, or 19% of r²SCAN+rVV10's value.", "zero_point_term_to_add_eV": {"r²SCAN+rVV10": -0.17}}, {"quantity": "largest rise", "definition": "Each method's own largest rise from one state to a later one, between the reactants and the products, among the states that it calculated. In r²SCAN+rVV10 it's from the adsorbed complex to the products apart.", "eV": {"r²SCAN+rVV10": 0.96, "HSE06-D3(BJ)": 1.08, "rev-vdW-DF2": 0.91, "RPBE": 0.44}, "agreement": "The slab's 3 methods with dispersion span 0.17 eV, or 18% of r²SCAN+rVV10's value.", "zero_point_term_to_add_eV": {"r²SCAN+rVV10": -0.15}}, {"quantity": "adsorption energy", "definition": "The energy of the adsorbed complex less that of the reactants apart. It's negative where the gas binds. Only places near the reacting sites were searched. In that state Si169–I173 is already 25% longer than in the gas, so the molecule is partly split, and a whole one may bind far less.", "eV": {"r²SCAN+rVV10": -1.11, "HSE06-D3(BJ)": -1.3, "rev-vdW-DF2": -1.07, "RPBE": -0.09}, "agreement": "The slab's 3 methods with dispersion agree on the sign, and span 0.23 eV, or 21% of r²SCAN+rVV10's value. RPBE, without dispersion, has the same sign as r²SCAN+rVV10.", "zero_point_term_to_add_eV": {"r²SCAN+rVV10": 0.03}}, {"quantity": "reaction energy", "definition": "The energy of the products apart less that of the reactants apart. It's negative where the step releases energy. The surface after was relaxed from this path's end, and may not be in its lowest form.", "eV": {"r²SCAN+rVV10": -0.15, "HSE06-D3(BJ)": -0.22, "rev-vdW-DF2": -0.16, "RPBE": 0.26}, "agreement": "The slab's 3 methods with dispersion agree on the sign, and span 0.07 eV, or 47% of r²SCAN+rVV10's value. RPBE, without dispersion, has the opposite sign to r²SCAN+rVV10.", "zero_point_term_to_add_eV": {"r²SCAN+rVV10": -0.12}}, {"quantity": "reaction energy before anything leaves", "definition": "The energy of the path's end less that of the reactants apart. At the path's end the acid is a salt, with its proton on N166, 2.3 Å from the halide.", "eV": {"r²SCAN+rVV10": -1.09, "HSE06-D3(BJ)": -1.26, "rev-vdW-DF2": -1.0, "RPBE": -0.1}, "agreement": "The slab's 3 methods with dispersion agree on the sign, and span 0.26 eV, or 24% of r²SCAN+rVV10's value. RPBE, without dispersion, has the same sign as r²SCAN+rVV10.", "zero_point_term_to_add_eV": {"r²SCAN+rVV10": 0.07}}, {"quantity": "desorption energy of what leaves", "definition": "The energy of the products apart less that of the path's end. It includes the surface's relaxation afterwards, and no barrier to it was searched for. At the path's end the acid is a salt, with its proton on N166, 2.3 Å from the halide.", "eV": {"HSE06-D3(BJ)": 1.04, "rev-vdW-DF2": 0.84, "RPBE": 0.36}, "zero_point_term_to_add_eV": {"r²SCAN+rVV10": -0.19}}], "notes": ["Where two minima follow each other on the path, the saddle between them wasn't located. They can differ in conformation or in bonding.", "A separate search over sites and conformers found no product of this equation alone that lies more than 0.05 eV below this path's.", "The first search's path had its top at -0.51 eV from the reactants apart in r²SCAN+rVV10, and a saddle at which none of the step's bonds was clearly changing. So the search was repeated from another seed. That gave a path whose saddles and end reach -0.44 eV, and whose last energy, with any further reactions, is +0.01 eV. It was less sound or not clearly better, so this record gives the first. The first's last energy is -0.15 eV.", "No rate is given, since the barrier or the vibrations that were calculated don't support one.", "HSE06-D3(BJ)'s exact exchange is on VASP's coarser grid (PRECFOCK = Fast). "], "states": {"about": "All of these are r²SCAN+rVV10's, unless a key names another method. An atom's number is its place in the cell, and a bonded neighbour is any atom within about 1.3 times the sum of the covalent radii, which at a saddle can be a mere contact. Energies count from the surface before the step, with any arriving gas far away. An imaginary wavenumber is from DFT's curvature along a direction that the optimiser's model gave, so its size is roughly a lower limit. Stiff vibrations are the harmonic ones above 1300 cm⁻¹, of the atoms around the reacting bonds alone. A slab's gap and edges are those of the whole thin slab at its k-points, surface states and underside included, so they aren't the material's own. Where a molecule has no bound empty level, its LUMO is a state of its box. The dipole is the whole cell's, and is positive where its positive end is on top. Bader's charges are from VASP's smooth valence density, in basins that critic2 found, and in tests lay up to 0.23 e from those of our DFT code (about 6% of Si's, and 10% of H's). ", "in_order": [{"state": "the surface before the step", "is": "a minimum", "lengths_Å": {"N160–H162": 1.01, "H162–N166": 3.33}, "stiff_vibrations_per_cm": [1569, 1571, 3510, 3538, 3599, 3631], "bonded_neighbours_Å": {"N160": "H162 1.01, H161 1.01, Si159 1.73", "H162": "N160 1.01", "N166": "H168 1.01, H167 1.01, Si159 1.72"}, "bader_charges_e": {"N160": -1.65, "H162": 0.44, "N166": -1.66}, "gap_eV": {"r²SCAN+rVV10": 3.65, "HSE06-D3(BJ)": 4.11}, "band_edges_from_the_vacuum_eV": {"r²SCAN+rVV10": {"highest_filled": -4.33, "lowest_empty": -0.68}, "HSE06-D3(BJ)": {"highest_filled": -4.95, "lowest_empty": -0.84}}, "dipole_e_Å": 0.68}, {"state": "the arriving gas", "is": "a molecule of SiH₂I₂", "lengths_Å": {"Si169–I173": 2.43}, "stiff_vibrations_per_cm": [2241, 2260], "bonded_neighbours_Å": {"Si169": "H170 1.48, H171 1.48, I173 2.43, I172 2.43", "I173": "Si169 2.43"}, "bader_charges_e": {"Si169": 2.34, "I173": -0.56}, "homo_lumo_gap_eV": {"r²SCAN+rVV10": 4.9, "HSE06-D3(BJ)": 5.48}}, {"state": "the adsorbed complex", "is": "a minimum off the path, the lowest that was found with the gas whole, which may lie at another site", "energy_eV": -1.11, "lengths_Å": {"Si169–I173": 3.04, "Si169–N163": 1.83, "Si169–H164": 2.34}, "stiff_vibrations_per_cm": [1560, 1595, 2281, 2349, 3302, 3457, 3585, 3623], "bonded_neighbours_Å": {"N163": "H165 1.03, H164 1.03, Si169 1.83, Si159 1.90", "H164": "N163 1.03", "Si169": "H170 1.46, H171 1.47, N163 1.83, I172 2.56, I173 3.04", "I173": "Si169 3.04"}, "bader_charges_e": {"N163": -1.78, "H164": 0.49, "Si169": 2.5, "I173": -0.67, "sum over the atoms from the gas": 0.0}, "gap_eV": {"r²SCAN+rVV10": 4.03, "HSE06-D3(BJ)": 4.68}, "dipole_e_Å": -0.27, "other_bonds_since_the_reactants": "N163–Si169 formed"}, {"state": "the path's start", "is": "a minimum", "energy_eV": -1.01, "lengths_Å": {"Si169–N160": 1.84, "N160–H162": 1.03, "Si169–I173": 2.57, "H162–I173": 3.04, "H162–N166": 3.14}}, {"state": "intermediate 1", "is": "a minimum", "energy_eV": -0.55, "lengths_Å": {"Si169–N160": 1.72, "N160–H162": 1.8, "Si169–I173": 3.99, "H162–I173": 1.69, "H162–N166": 2.98}}, {"state": "the saddle", "is": "a saddle", "energy_eV": -0.51, "lengths_Å": {"Si169–N160": 1.7, "N160–H162": 2.44, "Si169–I173": 4.33, "H162–I173": 1.63, "H162–N166": 2.62}, "angles_deg": {"H162–N160–Si169": 100, "I173–Si169–N160": 66}, "imaginary_wavenumber_per_cm": 215, "stiff_vibrations_per_cm": [1532, 2159, 2235, 2268, 3471, 3495, 3640], "bonded_neighbours_Å": {"N160": "H161 1.02, Si169 1.70, Si159 1.75", "H162": "I173 1.63", "N166": "H168 1.01, H167 1.01, Si159 1.71", "Si169": "H171 1.47, H170 1.48, N160 1.70, I172 2.51", "I173": "H162 1.63"}, "bader_charges_e": {"N160": -1.99, "H162": 0.01, "N166": -1.7, "Si169": 2.62, "I173": -0.03}, "gap_eV": {"r²SCAN+rVV10": 3.44, "HSE06-D3(BJ)": 4.18}, "dipole_e_Å": 0.26}, {"state": "the path's end", "is": "a minimum", "energy_eV": -1.09, "lengths_Å": {"Si169–N160": 1.71, "N160–H162": 2.84, "Si169–I173": 3.74, "H162–I173": 2.32, "H162–N166": 1.08}, "bonded_neighbours_Å": {"N160": "H161 1.02, Si159 1.70, Si169 1.71", "H162": "N166 1.08", "N166": "H168 1.02, H167 1.03, H162 1.08, Si159 1.84", "Si169": "H171 1.47, H170 1.47, N160 1.71, I172 2.52", "I173": "none"}, "bader_charges_e": {"N160": -2.0, "H162": 0.49, "N166": -1.52, "Si169": 2.62, "I173": -0.73}, "gap_eV": {"r²SCAN+rVV10": 3.94, "HSE06-D3(BJ)": 4.33}, "dipole_e_Å": -0.3}, {"state": "the surface after the step", "is": "a minimum", "lengths_Å": {"Si169–N160": 1.69}, "stiff_vibrations_per_cm": [1537, 2231, 2267, 3491, 3510, 3645], "bonded_neighbours_Å": {"N160": "H161 1.02, Si169 1.69, Si159 1.75", "N166": "H168 1.01, H167 1.01, Si159 1.71", "Si169": "H171 1.47, H170 1.48, N160 1.69, I172 2.52"}, "bader_charges_e": {"N160": -1.98, "N166": -1.7, "Si169": 2.62}, "gap_eV": {"r²SCAN+rVV10": 3.66, "HSE06-D3(BJ)": 4.33}, "band_edges_from_the_vacuum_eV": {"r²SCAN+rVV10": {"highest_filled": -4.72, "lowest_empty": -1.05}, "HSE06-D3(BJ)": {"highest_filled": -5.33, "lowest_empty": -1.0}}, "dipole_e_Å": 0.36}, {"state": "the leaving gas", "is": "a molecule of HI", "lengths_Å": {"H162–I173": 1.61}, "stiff_vibrations_per_cm": [2344], "bonded_neighbours_Å": {"H162": "I173 1.61", "I173": "H162 1.61"}, "bader_charges_e": {"H162": -0.04, "I173": 0.04}, "homo_lumo_gap_eV": {"r²SCAN+rVV10": 5.61, "HSE06-D3(BJ)": 6.2}}]}, "structures": {"about": "Positions in Å of the reacting groups and the atoms that hold them, with the vacuum along +z. The slab is periodic in its plane, so two bonded atoms may be printed a cell apart. The minima and saddles are r²SCAN+rVV10's.", "the path's start": "Si159 2.23 8.97 16.02; N160 3.74 7.85 16.20; H161 3.54 6.96 15.72; H162 4.52 8.27 15.67; N166 2.52 10.59 16.34; H167 2.53 11.25 15.57; H168 2.76 10.98 17.24; Si169 4.39 7.40 17.86; H170 5.44 6.39 17.78; H171 3.50 7.60 19.00; I172 2.62 4.97 17.60; I173 5.84 9.50 18.12", "the saddle": "Si159 2.23 9.06 16.05; N160 3.65 8.09 16.40; H161 4.23 7.89 15.59; H162 4.89 10.10 16.98; N166 2.43 10.73 16.32; H167 2.31 11.35 15.53; H168 2.35 11.18 17.22; Si169 3.99 7.11 17.74; H170 5.38 6.60 17.66; H171 3.72 7.79 19.02; I172 2.60 5.03 17.87; I173 6.17 10.86 17.66", "the path's end": "Si159 2.28 8.80 15.99; N160 3.72 7.95 16.26; H161 4.30 7.79 15.44; H162 3.52 10.75 16.70; N166 2.52 10.60 16.33; H167 2.41 11.14 15.45; H168 1.89 10.97 17.03; Si169 4.42 7.41 17.73; H170 5.86 7.17 17.57; H171 4.03 8.23 18.88; I172 3.43 5.16 18.24; I173 5.72 10.91 17.43"}, "notes_on_the_results": {"doubts": ["N160–H162 and Si169–I173 parted between the path's start and intermediate 1, where no saddle was located, so the saddles given are those of other parts of the step.", "Intermediate 1 lies 0.46 eV above the path's start. No path up to it was converged, so a higher saddle may lie there.", "At the saddle none of the step's own bonds is clearly forming or breaking: each is either well beyond a bond's length or little changed by the unstable mode, in which H162 moves most. So it's either a very loose saddle or that of another motion on the way, such as a group's turning. Values that rest on it are this path's, and a better path may lie lower."]}, "run_times": ["search for the lowest product with the learned potential PET-MAD and D3(BJ), 5 runs (164 to 173 atoms): 487 to 593 s each on 16 vCPUs (AMD EPYC, Intel Xeon).", "first guesses at the step's saddles with the learned potential PET-MAD and D3(BJ), 6 runs (164 to 173 atoms): 473 to 1,138 s each on 16 vCPUs (AMD EPYC, Intel Xeon).", "relaxations with a learned potential, and not DFT, 7 runs (162 to 173 atoms): 24 to 42 s each on one shared H100.", "checks of the proposed structures with the learned potential PET-MAD and D3(BJ), 7 runs (164 to 173 atoms): 46 to 789 s each on 8 vCPUs (AMD EPYC, Intel Xeon).", "search for the step's paths with the learned potential PET-MAD and D3(BJ), 2 runs (173 atoms): 11,851 to 25,650 s each on 16 vCPUs (AMD EPYC).", "searches for saddles and their ends with a learned potential, and not DFT, 6 runs (173 atoms): 41 to 443 s each on one shared H100.", "single points of a molecule or a capped cluster in HSE06-D3(BJ), ωB97M-V, r²SCAN+rVV10, in a triple-zeta basis, in PySCF, 2 runs (5 to 11 atoms): 49 to 122 s each on 8 vCPUs (AMD EPYC, Intel Xeon).", "CCSD(T) of a molecule or a capped cluster in a triple-zeta basis, with MP2 in a quadruple-zeta one, in PySCF (5 atoms): 156 s on 8 vCPUs (AMD EPYC)."]}